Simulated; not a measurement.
{"material": "MoRh₃ on Ge(111)", "family": "metallic compounds on silicon and germanium", "design": {"semiconductor": "Ge", "face": "(111)", "contact": "MoRh3"}, "name": "MoRh₃ on Ge(111)", "semiconductor": "Ge", "semiconductor_face": "(111)", "contact": "MoRh3", "contact_structure": "relaxed from COD 1523677", "contact_space_group": "P6_3/mmc", "spin": "none, so any magnetic order is left out", "terminating_element": null, "segregated_element": null, "method": "Periodic cells of alternating semiconductor and contact, each with two interfaces and its own orientation of the contact, which takes the strain. The learned potential PET-MAD chose each cell's endings and arrangement. Our DFT code then relaxed all but the semiconductor's middle in r²SCAN (PAW, 480 eV). A barrier joins r²SCAN's Fermi level to the bulk's HSE06 band edges through the electrostatic potential in that middle, with spin–orbit coupling in the valence edge. It and the interface energy are means of the cell's two interfaces. The interface energy is against the bulk semiconductor and the strained contact, whose strain energy is the learned potential's, at the chemical potentials given, which are in the middle of any range that is left free, and against the pure element for any added atoms. That with no reservoir has each cell at the potentials that favour it least, of those that the two crystals allow. A relaxation has settled once its forces are under 0.12 eV/Å and the next step promises under 0.03 eV, or once they are under 0.35 eV/Å and two steps have gained under 0.03 eV.", "check_against_measurements": {"summary": "This method failed its comparison with measurements on such contacts. Against published barriers of 12 compound contacts on Si and Ge, half of them sputtered nitrides and most with one reading, it was 0.30 eV off (root mean square). The difference between two contacts was 0.36 eV off, which is worse than the 0.26 eV of predicting none, and had the right sign in only 7 of 18 pairs that differ by 0.2 eV or more. Three of the nitrides, including the worst miss, had an amorphous layer at the interface, which the calculation lacks, but it fails without them too. SiGe and interface energies are unchecked. So these values are this method's, and aren't known to be a real contact's.", "properties": {}}, "known_limit": "In the comparison with measurements, six of the seven contacts on Ge whose electron barriers were calculated under 0.35 eV measure 0.49 to 0.60 eV. So a low calculated electron barrier on Ge, or a high one for holes, is probably not a real contact's.", "notes": ["every interface is clean and at 0 K; the search lets the outer 3 to 4 Å of each crystal mix, which for a reactive metal can take up most or all of the contact, as that may be only 11 Å thick", "the search is short and can miss the lowest arrangement, and the barriers have no image lowering or band bending", "the k-mesh is shifted to leave out the zone's centre, so states at a band's very edge aren't sampled; a negative barrier means that the Fermi level lies in the band, and its size is rough", "VASP supplied the band edges' small steps from the k-mesh to the true extrema, and the spin–orbit shift"], "caution": "Some of these results are doubtful; see the notes after them.", "electron_barrier_eV": 0.63, "hole_barrier_eV": 0.02, "hse06_band_gap_eV": 0.65, "interface_energy_J_per_m2": 0.03, "interface_energy_with_no_reservoir_J_per_m2": 0.3, "values_are": "means over the cells", "cells_without_a_result": 0, "barrier_standard_error_eV": 0.07, "barrier_standard_error_is": "from the 0.14 eV by which such a contact's cells usually scatter", "chemical_potentials_against_the_elements_eV": {"Ge": 0.0, "Mo": -0.52, "Rh": -0.17}, "cells": [{"contact_face": "(10-10)", "contact_strains_percent": [3.8, -0.7], "area_angstrom2": 97.6, "formula": "Ge106Mo24Rh90", "electron_barrier_eV": 0.66, "hole_barrier_eV": -0.0, "interface_energy_J_per_m2": -0.06, "rough_electron_barriers_at_the_semiconductors_upper_and_lower_faces_from_the_field_in_its_middle_eV": [0.43, 0.88], "depth_of_the_deepest_atom_whose_bonding_differs_from_the_bulks_angstrom": 4.2, "k_mesh": [4, 2, 1], "largest_force_eV_per_angstrom": 0.088, "relaxation_settled": true, "thickest_mixed_layer_angstrom": 2.5, "contact_atoms": 114, "contact_atoms_over_3.6_angstrom_from_the_semiconductors": 66, "structure_from_the_learned_potential": {"lattice_angstrom": [[0.0, 6.951, 0.0], [-14.047, -3.476, 0.0], [4.188, 2.153, 40.437]], "species": ["Mo", "Rh", "Rh", "Rh", "Mo", "Rh", "Mo", "Mo", "Rh", "Rh", "Rh", "Rh", "Rh", "Rh", "Rh", "Rh", "Ge", "Rh", "Rh", "Rh", "Rh", "Rh", "Rh", "Ge", "Ge", "Ge", "Ge", "Rh", "Ge", "Ge", "Ge", "Rh", "Ge", "Ge", "Ge", "Ge", "Rh", "Ge", "Ge", "Ge", "Ge", "Ge", "Ge", "Ge", "Ge", "Ge", "Ge", "Ge", "Ge", "Ge", "Ge", "Ge", "Ge", "Ge", "Ge", "Ge", "Ge", "Ge", "Ge", "Ge", "Ge", "Ge", "Ge", "Ge", "Ge", "Ge", "Ge", "Ge", "Ge", "Ge", "Ge", "Ge", "Ge", "Ge", "Ge", "Ge", "Ge", "Ge", "Ge", "Ge", "Ge", "Ge", "Ge", "Ge", "Ge", "Ge", "Ge", "Ge", "Ge", "Ge", "Ge", "Ge", "Ge", "Ge", "Ge", "Ge", "Ge", "Ge", "Ge", "Ge", "Ge", "Ge", "Ge", "Ge", "Ge", "Ge", "Ge", "Ge", "Ge", "Ge", "Ge", "Ge", "Ge", "Ge", "Ge", "Ge", "Ge", "Ge", "Ge", "Ge", "Ge", "Ge", "Ge", "Rh", "Rh", "Rh", "Rh", "Ge", "Rh", "Ge", "Ge", "Ge", "Ge", "Rh", "Rh", "Rh", "Rh", "Ge", "Ge", "Ge", "Rh", "Rh", "Rh", "Rh", "Rh", "Rh", "Rh", "Rh", "Rh", "Mo", "Mo", "Mo", "Rh", "Rh", "Mo", "Rh", "Mo", "Mo", "Mo", "Mo", "Rh", "Rh", "Rh", "Rh", "Rh", "Rh", "Rh", "Rh", "Rh", "Rh", "Rh", "Rh", "Rh", "Rh", "Rh", "Rh", "Rh", "Rh", "Rh", "Rh", "Rh", "Rh", "Rh", "Rh", "Mo", "Mo", "Mo", "Mo", "Mo", "Mo", "Mo", "Mo", "Rh", "Rh", "Rh", "Rh", "Rh", "Rh", "Rh", "Rh", "Rh", "Rh", "Rh", "Rh", "Rh", "Rh", "Rh", "Rh", "Rh", "Rh", "Rh", "Rh", "Rh", "Rh", "Rh", "Rh", "Mo", "Mo", "Mo", "Mo"], "cartesian_positions_angstrom": [[-5.758, -0.237, -15.679], [-7.624, 2.084, -15.587], [-0.54, 0.25, -15.539], [-11.082, -0.626, -15.503], [-12.812, 1.529, -15.547], [-4.09, 4.653, -15.547], [-2.286, 2.408, -15.604], [-9.331, 4.158, -15.499], [-1.404, 4.82, -14.892], [-13.742, -0.852, -14.815], [-8.426, -0.369, -14.831], [-3.178, 0.128, -14.84], [-4.956, 2.21, -14.845], [-10.183, 1.819, -14.677], [-11.98, 3.897, -14.696], [-6.725, 4.446, -14.702], [-6.701, 1.101, -13.558], [-3.052, 3.44, -13.347], [-11.944, 0.278, -13.08], [-10.048, -1.785, -13.131], [-13.836, 2.498, -13.027], [-5.179, -0.857, -13.026], [-1.412, 1.244, -12.883], [-2.73, 5.91, -12.812], [-5.346, 3.62, -12.768], [-13.031, -2.089, -12.648], [-0.455, 3.636, -12.681], [-8.355, 2.932, -12.626], [-9.448, 0.569, -12.613], [-11.499, 2.541, -12.496], [-7.648, -1.68, -12.479], [-7.277, 0.437, -11.283], [-3.034, 2.181, -11.286], [-11.569, -0.995, -10.979], [-10.041, 3.74, -10.991], [-0.863, -0.267, -10.9], [-1.911, 4.464, -11.037], [-4.792, 0.37, -10.889], [-6.588, 2.738, -10.844], [-7.926, 0.024, -8.916], [-1.987, 3.529, -8.772], [-11.977, -0.045, -8.668], [0.018, 4.63, -7.821], [-14.063, -3.448, -8.607], [-9.999, 3.458, -8.543], [-4.07, 0.004, -8.551], [-6.073, 3.449, -8.54], [-9.926, 1.082, -7.853], [-4.003, 4.614, -7.817], [-8.024, 4.736, -7.802], [-2.029, 1.214, -7.806], [-12.032, -2.323, -7.77], [-6.078, 1.132, -7.712], [-8.027, 4.634, -5.325], [-4.013, 4.634, -5.325], [-6.02, 1.158, -5.325], [0.0, 4.634, -5.325], [-2.007, 1.158, -5.325], [-10.033, 1.158, -5.325], [-12.04, -2.317, -5.325], [-6.02, -1.158, -4.506], [-2.007, 5.793, -4.506], [-4.013, 2.317, -4.506], [-12.04, 2.317, -4.506], [0.0, 2.317, -4.506], [-8.027, 2.317, -4.506], [-10.033, -1.158, -4.506], [-6.02, -1.158, -2.048], [-2.007, 5.793, -2.048], [-4.013, 2.317, -2.048], [-12.04, 2.317, -2.048], [0.0, 2.317, -2.048], [-8.027, 2.317, -2.048], [-10.033, -1.158, -2.048], [-4.013, 0.0, -1.229], [0.0, 6.951, -1.229], [-2.007, 3.476, -1.229], [-10.033, 3.476, -1.229], [-12.04, 0.0, -1.229], [-6.02, 3.476, -1.229], [-8.027, 0.0, -1.229], [-4.013, 0.0, 1.229], [0.0, 6.951, 1.229], [-2.007, 3.476, 1.229], [-10.033, 3.476, 1.229], [-12.04, 0.0, 1.229], [-6.02, 3.476, 1.229], [-8.027, 0.0, 1.229], [-2.007, 1.158, 2.048], [-12.04, -2.317, 2.048], [0.0, 4.634, 2.048], [-8.027, 4.634, 2.048], [-10.033, 1.158, 2.048], [-4.013, 4.634, 2.048], [-6.02, 1.158, 2.048], [-2.007, 1.158, 4.506], [-12.04, -2.317, 4.506], [0.0, 4.634, 4.506], [-8.027, 4.634, 4.506], [-10.033, 1.158, 4.506], [-4.013, 4.634, 4.506], [-6.02, 1.158, 4.506], [0.0, 2.317, 5.325], [-10.033, -1.158, 5.325], [-12.04, 2.317, 5.325], [-6.02, -1.158, 5.325], [-8.027, 2.317, 5.325], [-2.007, 5.793, 5.325], [-4.013, 2.317, 5.325], [-4.698, 1.993, 7.619], [-7.309, 1.993, 7.658], [-1.962, 5.753, 7.762], [-5.991, -1.119, 7.812], [-11.937, 2.396, 7.804], [-13.963, -1.046, 7.836], [-9.883, -1.181, 7.846], [-14.032, -3.431, 8.466], [-11.885, 0.06, 8.552], [-3.941, -0.111, 8.708], [-7.962, -0.101, 8.9], [-10.14, 3.594, 9.008], [-5.946, 3.757, 9.101], [-1.77, 3.618, 9.069], [-3.827, 2.444, 9.879], [-8.11, 2.458, 9.95], [-0.76, 1.568, 10.294], [-10.615, -0.837, 10.53], [-12.27, 1.167, 10.961], [-4.555, -0.338, 11.003], [-5.975, 1.645, 11.172], [-3.254, 4.53, 11.184], [-0.597, 6.354, 11.201], [-8.379, 4.451, 11.246], [-7.72, -0.213, 11.357], [-10.895, 3.346, 11.366], [-0.768, 4.09, 11.417], [-5.895, 4.037, 11.526], [-12.683, -1.699, 11.521], [-2.798, 1.11, 11.705], [-9.652, 1.223, 11.711], [-7.756, 2.57, 13.093], [-13.015, 2.231, 13.096], [-0.696, 0.912, 13.139], [-11.36, -0.046, 13.176], [-2.582, 3.068, 13.214], [-9.55, -2.072, 13.258], [-4.272, 5.226, 13.312], [-5.963, 0.456, 13.314], [-6.904, 5.012, 13.912], [-1.583, 5.426, 13.953], [-5.177, 2.857, 13.996], [-12.084, -2.44, 13.985], [-10.391, 2.394, 13.942], [-13.96, -0.154, 13.961], [-8.619, 0.221, 14.061], [-3.345, 0.653, 14.042], [-5.136, -0.635, 15.549], [-1.625, 1.984, 15.498], [-8.64, 3.713, 15.448], [-12.166, 1.097, 15.449], [-3.376, 4.138, 15.557], [-13.913, 3.291, 15.487], [-6.909, 1.553, 15.56], [-10.418, -1.046, 15.573], [-7.772, -0.87, 16.296], [-4.261, 1.744, 16.323], [-11.27, 3.477, 16.292], [-0.75, 4.38, 16.262], [-6.014, 3.931, 16.281], [-2.492, -0.413, 16.318], [-9.526, 1.346, 16.299], [-13.037, -1.268, 16.274], [-6.025, 0.447, 17.881], [-2.493, 3.053, 17.865], [-9.518, -2.168, 17.867], [-13.04, 2.189, 17.855], [-4.257, 5.237, 17.884], [-0.735, 0.904, 17.858], [-7.771, 2.641, 17.883], [-11.292, 0.045, 17.863], [-8.649, 0.233, 18.636], [-5.14, 2.845, 18.64], [-12.15, -2.367, 18.613], [-1.618, 5.45, 18.624], [-6.896, 5.017, 18.671], [-3.382, 0.678, 18.655], [-10.405, 2.416, 18.659], [-13.914, -0.189, 18.647], [-6.893, 1.541, 20.201], [-3.388, 4.153, 20.195], [-10.4, -1.066, 20.187], [-13.907, 3.275, 20.164], [-5.143, -0.622, 20.22], [-1.628, 1.985, 20.206], [-8.648, 3.718, 20.227], [-12.16, 1.115, 20.216], [-9.508, 1.312, 20.976], [-6.024, 3.924, 20.982], [-13.033, -1.292, 20.945], [-2.505, -0.418, 20.959], [-7.761, -0.839, 20.992], [-4.269, 1.773, 20.992], [-11.276, 3.509, 20.968], [-0.751, 4.39, 20.973], [-7.757, 2.611, 22.571], [-4.27, 5.229, 22.516], [-11.259, -0.006, 22.517], [-0.749, 0.888, 22.514], [-6.011, 0.455, 22.593], [-2.516, 3.087, 22.552], [-9.518, -2.143, 22.558], [-13.035, 2.229, 22.552], [-10.383, 2.395, 23.272], [-6.887, 5.007, 23.351], [-13.904, -0.182, 23.249], [-3.378, 0.652, 23.296], [-8.639, 0.225, 23.357], [-5.156, 2.856, 23.373], [-12.167, -2.339, 23.342], [-1.634, 5.477, 23.348]]}, "structure_relaxed_in_r2scan": {"lattice_angstrom": [[0.0, 6.951, 0.0], [-14.047, -3.476, 0.0], [4.23, 2.149, 40.392]], "species": ["Mo", "Rh", "Rh", "Rh", "Mo", "Rh", "Mo", "Mo", "Rh", "Rh", "Rh", "Rh", "Rh", "Rh", "Rh", "Rh", "Ge", "Rh", "Rh", "Rh", "Rh", "Rh", "Rh", "Ge", "Ge", "Ge", "Ge", "Rh", "Ge", "Ge", "Ge", "Rh", "Ge", "Ge", "Ge", "Ge", "Rh", "Ge", "Ge", "Ge", "Ge", "Ge", "Ge", "Ge", "Ge", "Ge", "Ge", "Ge", "Ge", "Ge", "Ge", "Ge", "Ge", "Ge", "Ge", "Ge", "Ge", "Ge", "Ge", "Ge", "Ge", "Ge", "Ge", "Ge", "Ge", "Ge", "Ge", "Ge", "Ge", "Ge", "Ge", "Ge", "Ge", "Ge", "Ge", "Ge", "Ge", "Ge", "Ge", "Ge", "Ge", "Ge", "Ge", "Ge", "Ge", "Ge", "Ge", "Ge", "Ge", "Ge", "Ge", "Ge", "Ge", "Ge", "Ge", "Ge", "Ge", "Ge", "Ge", "Ge", "Ge", "Ge", "Ge", "Ge", "Ge", "Ge", "Ge", "Ge", "Ge", "Ge", "Ge", "Ge", "Ge", "Ge", "Ge", "Ge", "Ge", "Ge", "Ge", "Ge", "Ge", "Ge", "Ge", "Rh", "Rh", "Rh", "Rh", "Ge", "Rh", "Ge", "Ge", "Ge", "Ge", "Rh", "Rh", "Rh", "Rh", "Ge", "Ge", "Ge", "Rh", "Rh", "Rh", "Rh", "Rh", "Rh", "Rh", "Rh", "Rh", "Mo", "Mo", "Mo", "Rh", "Rh", "Mo", "Rh", "Mo", "Mo", "Mo", "Mo", "Rh", "Rh", "Rh", "Rh", "Rh", "Rh", "Rh", "Rh", "Rh", "Rh", "Rh", "Rh", "Rh", "Rh", "Rh", "Rh", "Rh", "Rh", "Rh", "Rh", "Rh", "Rh", "Rh", "Rh", "Mo", "Mo", "Mo", "Mo", "Mo", "Mo", "Mo", "Mo", "Rh", "Rh", "Rh", "Rh", "Rh", "Rh", "Rh", "Rh", "Rh", "Rh", "Rh", "Rh", "Rh", "Rh", "Rh", "Rh", "Rh", "Rh", "Rh", "Rh", "Rh", "Rh", "Rh", "Rh", "Mo", "Mo", "Mo", "Mo"], "cartesian_positions_angstrom": [[-5.797, -0.236, -15.633], [-7.655, 2.071, -15.572], [-0.585, 0.261, -15.516], [-11.084, -0.638, -15.489], [-12.832, 1.514, -15.52], [-4.138, 4.634, -15.536], [-2.315, 2.407, -15.576], [-9.363, 4.151, -15.471], [-1.449, 4.832, -14.884], [-13.76, -0.857, -14.809], [-8.456, -0.373, -14.797], [-3.205, 0.114, -14.83], [-4.996, 2.201, -14.817], [-10.194, 1.809, -14.657], [-12.026, 3.897, -14.69], [-6.721, 4.442, -14.66], [-6.764, 1.119, -13.523], [-3.085, 3.451, -13.343], [-11.955, 0.324, -13.098], [-10.093, -1.783, -13.134], [-13.856, 2.486, -13.044], [-5.205, -0.855, -13.022], [-1.428, 1.232, -12.899], [-2.736, 5.946, -12.783], [-5.356, 3.61, -12.718], [-13.043, -2.077, -12.619], [-0.499, 3.621, -12.698], [-8.414, 2.948, -12.648], [-9.464, 0.555, -12.578], [-11.516, 2.565, -12.433], [-7.691, -1.664, -12.448], [-7.253, 0.42, -11.259], [-3.06, 2.213, -11.28], [-11.606, -0.936, -10.983], [-10.059, 3.769, -10.961], [-0.786, -0.254, -10.892], [-1.931, 4.459, -11.061], [-4.783, 0.386, -10.869], [-6.63, 2.751, -10.829], [-7.909, 0.028, -8.885], [-1.96, 3.534, -8.755], [-11.954, -0.042, -8.624], [0.03, 4.615, -7.818], [-14.052, -3.445, -8.568], [-9.99, 3.475, -8.515], [-4.042, -0.018, -8.55], [-6.075, 3.457, -8.522], [-9.901, 1.094, -7.854], [-3.991, 4.596, -7.816], [-8.017, 4.738, -7.788], [-2.026, 1.215, -7.805], [-12.023, -2.331, -7.762], [-6.052, 1.126, -7.719], [-8.027, 4.634, -5.325], [-4.013, 4.634, -5.325], [-6.02, 1.158, -5.325], [0.0, 4.634, -5.325], [-2.007, 1.158, -5.325], [-10.033, 1.158, -5.325], [-12.04, -2.317, -5.325], [-6.02, -1.158, -4.506], [-2.007, 5.793, -4.506], [-4.013, 2.317, -4.506], [-12.04, 2.317, -4.506], [0.0, 2.317, -4.506], [-8.027, 2.317, -4.506], [-10.033, -1.158, -4.506], [-6.02, -1.158, -2.048], [-2.007, 5.793, -2.048], [-4.013, 2.317, -2.048], [-12.04, 2.317, -2.048], [0.0, 2.317, -2.048], [-8.027, 2.317, -2.048], [-10.033, -1.158, -2.048], [-4.013, 0.0, -1.229], [0.0, 6.951, -1.229], [-2.007, 3.476, -1.229], [-10.033, 3.476, -1.229], [-12.04, 0.0, -1.229], [-6.02, 3.476, -1.229], [-8.027, 0.0, -1.229], [-4.013, 0.0, 1.229], [0.0, 6.951, 1.229], [-2.007, 3.476, 1.229], [-10.033, 3.476, 1.229], [-12.04, 0.0, 1.229], [-6.02, 3.476, 1.229], [-8.027, 0.0, 1.229], [-2.007, 1.158, 2.048], [-12.04, -2.317, 2.048], [0.0, 4.634, 2.048], [-8.027, 4.634, 2.048], [-10.033, 1.158, 2.048], [-4.013, 4.634, 2.048], [-6.02, 1.158, 2.048], [-2.007, 1.158, 4.506], [-12.04, -2.317, 4.506], [0.0, 4.634, 4.506], [-8.027, 4.634, 4.506], [-10.033, 1.158, 4.506], [-4.013, 4.634, 4.506], [-6.02, 1.158, 4.506], [0.0, 2.317, 5.325], [-10.033, -1.158, 5.325], [-12.04, 2.317, 5.325], [-6.02, -1.158, 5.325], [-8.027, 2.317, 5.325], [-2.007, 5.793, 5.325], [-4.013, 2.317, 5.325], [-4.647, 2.011, 7.645], [-7.328, 2.002, 7.667], [-1.991, 5.773, 7.756], [-6.017, -1.182, 7.8], [-11.954, 2.413, 7.817], [-13.936, -1.063, 7.839], [-9.875, -1.159, 7.82], [-14.063, -3.43, 8.476], [-11.879, 0.056, 8.573], [-4.006, -0.124, 8.671], [-7.952, -0.086, 8.875], [-10.189, 3.646, 9.032], [-5.972, 3.72, 9.098], [-1.755, 3.662, 9.078], [-3.827, 2.513, 9.931], [-8.155, 2.488, 9.943], [-0.821, 1.624, 10.27], [-10.668, -0.812, 10.563], [-12.242, 1.193, 10.981], [-4.618, -0.387, 10.985], [-5.976, 1.645, 11.18], [-3.233, 4.571, 11.16], [-0.504, 6.388, 11.101], [-8.369, 4.455, 11.215], [-7.738, -0.217, 11.374], [-10.953, 3.393, 11.393], [-0.727, 4.135, 11.436], [-5.898, 4.025, 11.558], [-12.776, -1.586, 11.556], [-2.853, 1.053, 11.684], [-9.645, 1.272, 11.703], [-7.755, 2.57, 13.094], [-13.021, 2.199, 13.09], [-0.676, 0.897, 13.104], [-11.306, -0.006, 13.21], [-2.569, 3.06, 13.175], [-9.517, -2.044, 13.225], [-4.256, 5.208, 13.305], [-5.942, 0.454, 13.297], [-6.875, 5.008, 13.909], [-1.563, 5.404, 13.928], [-5.141, 2.85, 13.986], [-12.055, -2.44, 13.963], [-10.377, 2.44, 13.931], [-13.939, -0.183, 13.924], [-8.589, 0.227, 14.055], [-3.33, 0.659, 14.035], [-5.118, -0.637, 15.523], [-1.603, 1.972, 15.474], [-8.624, 3.722, 15.428], [-12.153, 1.103, 15.428], [-3.345, 4.124, 15.545], [-13.908, 3.282, 15.469], [-6.888, 1.548, 15.55], [-10.39, -1.052, 15.559], [-7.76, -0.863, 16.275], [-4.254, 1.739, 16.306], [-11.266, 3.481, 16.267], [-0.727, 4.368, 16.243], [-5.986, 3.92, 16.27], [-2.469, -0.427, 16.294], [-9.503, 1.34, 16.281], [-13.012, -1.278, 16.252], [-6.006, 0.442, 17.874], [-2.468, 3.036, 17.854], [-9.501, -2.18, 17.856], [-13.029, 2.183, 17.846], [-4.236, 5.231, 17.87], [-0.719, 0.902, 17.84], [-7.761, 2.636, 17.872], [-11.273, 0.039, 17.852], [-8.626, 0.223, 18.624], [-5.121, 2.842, 18.625], [-12.137, -2.374, 18.606], [-1.608, 5.443, 18.612], [-6.88, 5.008, 18.656], [-3.36, 0.666, 18.64], [-10.391, 2.41, 18.642], [-13.891, -0.197, 18.626], [-6.874, 1.532, 20.185], [-3.37, 4.146, 20.177], [-10.383, -1.072, 20.172], [-13.892, 3.266, 20.154], [-5.125, -0.632, 20.196], [-1.609, 1.97, 20.185], [-8.631, 3.711, 20.203], [-12.139, 1.107, 20.187], [-9.493, 1.309, 20.946], [-6.009, 3.907, 20.957], [-13.021, -1.298, 20.919], [-2.489, -0.43, 20.938], [-7.749, -0.844, 20.971], [-4.25, 1.769, 20.964], [-11.26, 3.511, 20.94], [-0.742, 4.38, 20.941], [-7.747, 2.598, 22.553], [-4.252, 5.213, 22.501], [-11.247, -0.01, 22.499], [-0.742, 0.887, 22.511], [-5.986, 0.439, 22.566], [-2.493, 3.065, 22.536], [-9.497, -2.155, 22.547], [-13.01, 2.221, 22.528], [-10.368, 2.382, 23.247], [-6.865, 4.992, 23.337], [-13.893, -0.183, 23.239], [-3.366, 0.634, 23.286], [-8.629, 0.216, 23.346], [-5.15, 2.85, 23.363], [-12.16, -2.343, 23.326], [-1.623, 5.463, 23.346]]}}, {"contact_face": "(10-11)", "contact_strains_percent": [3.8, -4.1], "area_angstrom2": 69.7, "formula": "Ge80Mo12Rh51", "electron_barrier_eV": 0.65, "hole_barrier_eV": 0.01, "interface_energy_J_per_m2": 0.0, "rough_electron_barriers_at_the_semiconductors_upper_and_lower_faces_from_the_field_in_its_middle_eV": [0.51, 0.78], "depth_of_the_deepest_atom_whose_bonding_differs_from_the_bulks_angstrom": 4.0, "k_mesh": [4, 4, 1], "largest_force_eV_per_angstrom": 0.119, "relaxation_settled": true, "thickest_mixed_layer_angstrom": 4.5, "contact_atoms": 63, "contact_atoms_over_3.6_angstrom_from_the_semiconductors": 26, "structure_from_the_learned_potential": {"lattice_angstrom": [[0.0, 6.951, 0.0], [-10.033, -3.476, 0.0], [3.254, 0.647, 38.051]], "species": ["Rh", "Mo", "Rh", "Mo", "Rh", "Rh", "Mo", "Mo", "Rh", "Rh", "Rh", "Rh", "Rh", "Rh", "Rh", "Ge", "Rh", "Ge", "Ge", "Ge", "Rh", "Ge", "Rh", "Ge", "Rh", "Ge", "Ge", "Ge", "Ge", "Ge", "Ge", "Ge", "Ge", "Ge", "Ge", "Ge", "Ge", "Ge", "Ge", "Ge", "Ge", "Ge", "Ge", "Ge", "Ge", "Ge", "Ge", "Ge", "Ge", "Ge", "Ge", "Ge", "Ge", "Ge", "Ge", "Ge", "Ge", "Ge", "Ge", "Ge", "Ge", "Ge", "Ge", "Ge", "Ge", "Ge", "Ge", "Ge", "Ge", "Ge", "Ge", "Ge", "Ge", "Ge", "Ge", "Ge", "Ge", "Ge", "Ge", "Ge", "Ge", "Ge", "Ge", "Ge", "Ge", "Ge", "Ge", "Ge", "Ge", "Rh", "Ge", "Ge", "Ge", "Ge", "Rh", "Rh", "Ge", "Ge", "Rh", "Rh", "Ge", "Rh", "Ge", "Rh", "Ge", "Rh", "Rh", "Rh", "Rh", "Rh", "Ge", "Rh", "Mo", "Rh", "Mo", "Mo", "Rh", "Rh", "Mo", "Rh", "Rh", "Rh", "Rh", "Rh", "Rh", "Rh", "Rh", "Rh", "Rh", "Mo", "Mo", "Mo", "Mo", "Rh", "Rh", "Rh", "Rh", "Rh", "Rh", "Rh", "Rh", "Rh", "Rh"], "cartesian_positions_angstrom": [[-9.118, -2.322, -16.211], [-6.59, -1.484, -16.143], [-4.072, -0.616, -16.061], [-1.547, 0.3, -16.039], [-7.597, 0.976, -15.757], [-2.636, 2.786, -15.614], [-5.113, 1.865, -15.561], [-0.104, 3.558, -15.579], [-9.614, 2.508, -14.776], [-7.188, 3.431, -14.652], [-2.076, 5.127, -14.454], [-4.664, 4.286, -14.392], [-5.752, -0.188, -13.985], [-3.206, 0.711, -13.921], [-8.346, -1.022, -13.971], [-7.844, 1.352, -13.373], [-1.027, 2.47, -13.328], [-0.964, 0.06, -13.139], [-3.351, 2.872, -12.882], [-6.527, -2.272, -12.636], [-5.63, 2.23, -12.579], [-3.668, 5.67, -12.53], [-0.036, 4.928, -12.305], [-9.297, -1.353, -11.684], [-7.353, 0.115, -11.321], [-1.915, 4.037, -11.175], [-4.936, 0.344, -11.072], [-9.374, 3.226, -10.807], [-6.967, 2.692, -10.641], [-7.92, -0.017, -8.876], [-1.983, 3.508, -8.709], [-4.073, 0.073, -8.695], [-10.007, 3.444, -8.481], [-6.078, 3.434, -8.476], [-4.01, 4.662, -7.865], [-2.028, 1.177, -7.852], [-9.951, 1.084, -7.814], [-8.033, -2.246, -7.75], [-6.053, 1.12, -7.712], [-8.027, -2.317, -5.325], [-4.013, 4.634, -5.325], [-6.02, 1.158, -5.325], [0.0, 4.634, -5.325], [-2.007, 1.158, -5.325], [-6.02, -1.158, -4.506], [-2.007, 5.793, -4.506], [-4.013, 2.317, -4.506], [-8.027, 2.317, -4.506], [0.0, 2.317, -4.506], [-6.02, -1.158, -2.048], [-2.007, 5.793, -2.048], [-4.013, 2.317, -2.048], [-8.027, 2.317, -2.048], [0.0, 2.317, -2.048], [-4.013, 0.0, -1.229], [0.0, 6.951, -1.229], [-2.007, 3.476, -1.229], [-6.02, 3.476, -1.229], [-8.027, 0.0, -1.229], [-4.013, 0.0, 1.229], [0.0, 6.951, 1.229], [-2.007, 3.476, 1.229], [-6.02, 3.476, 1.229], [-8.027, 0.0, 1.229], [-2.007, 1.158, 2.048], [-8.027, -2.317, 2.048], [0.0, 4.634, 2.048], [-4.013, 4.634, 2.048], [-6.02, 1.158, 2.048], [-2.007, 1.158, 4.506], [-8.027, -2.317, 4.506], [0.0, 4.634, 4.506], [-4.013, 4.634, 4.506], [-6.02, 1.158, 4.506], [0.0, 2.317, 5.325], [-6.02, -1.158, 5.325], [-8.027, 2.317, 5.325], [-2.007, 5.793, 5.325], [-4.013, 2.317, 5.325], [-6.161, -1.089, 7.756], [-4.023, 2.437, 7.766], [-8.022, 2.233, 7.784], [-0.045, 2.329, 7.773], [-2.3, 5.856, 7.896], [-0.028, 6.88, 8.409], [-6.07, 3.545, 8.467], [-4.354, 0.237, 8.752], [-8.09, -0.045, 8.806], [-1.99, 3.311, 8.914], [-1.174, 5.341, 10.131], [-2.553, 0.326, 10.708], [-9.838, -2.677, 10.716], [-6.1, 3.327, 10.881], [-7.118, -0.452, 11.197], [-1.646, 2.557, 11.227], [-4.924, 0.913, 11.202], [-3.817, 3.258, 12.137], [-0.124, 4.412, 12.142], [-8.079, -2.669, 12.288], [-5.486, -1.782, 12.463], [-7.302, 2.007, 12.684], [-1.105, -0.282, 12.66], [-3.58, -0.462, 13.008], [-8.234, -0.083, 13.408], [-0.171, 1.925, 13.467], [-2.747, 1.73, 13.837], [-5.471, 0.863, 13.895], [-3.828, 4.202, 14.414], [-9.141, 2.366, 14.451], [-6.412, 3.424, 14.495], [-1.535, 5.08, 14.627], [-8.535, -2.072, 15.389], [-6.02, -1.157, 15.388], [-3.485, -0.282, 15.52], [-0.999, 0.61, 15.588], [-4.528, 2.201, 15.95], [-7.1, 1.272, 15.957], [-1.935, 3.031, 16.052], [-9.507, 0.394, 16.095], [-4.078, 4.587, 17.077], [-9.076, 2.818, 17.089], [-6.6, 3.681, 17.106], [-1.555, 5.463, 17.15], [-5.136, 0.081, 17.574], [-0.075, 1.8, 17.658], [-7.637, -0.811, 17.582], [-2.607, 0.956, 17.66], [-4.654, 2.465, 18.614], [-9.682, 0.749, 18.699], [-7.186, 1.586, 18.64], [-2.151, 3.347, 18.707], [-5.68, 4.947, 19.205], [-0.664, 6.703, 19.299], [-8.211, 4.1, 19.275], [-3.191, 5.832, 19.258], [-5.255, 0.386, 20.218], [-0.238, 2.151, 20.327], [-7.778, -0.439, 20.317], [-2.711, 1.262, 20.29], [-6.268, 2.86, 20.712], [-1.28, 4.618, 20.88], [-8.814, 2.05, 20.882], [-3.783, 3.726, 20.771]]}, "structure_relaxed_in_r2scan": {"lattice_angstrom": [[0.0, 6.951, 0.0], [-10.033, -3.476, 0.0], [3.278, 0.613, 38.002]], "species": ["Rh", "Mo", "Rh", "Mo", "Rh", "Rh", "Mo", "Mo", "Rh", "Rh", "Rh", "Rh", "Rh", "Rh", "Rh", "Ge", "Rh", "Ge", "Ge", "Ge", "Rh", "Ge", "Rh", "Ge", "Rh", "Ge", "Ge", "Ge", "Ge", "Ge", "Ge", "Ge", "Ge", "Ge", "Ge", "Ge", "Ge", "Ge", "Ge", "Ge", "Ge", "Ge", "Ge", "Ge", "Ge", "Ge", "Ge", "Ge", "Ge", "Ge", "Ge", "Ge", "Ge", "Ge", "Ge", "Ge", "Ge", "Ge", "Ge", "Ge", "Ge", "Ge", "Ge", "Ge", "Ge", "Ge", "Ge", "Ge", "Ge", "Ge", "Ge", "Ge", "Ge", "Ge", "Ge", "Ge", "Ge", "Ge", "Ge", "Ge", "Ge", "Ge", "Ge", "Ge", "Ge", "Ge", "Ge", "Ge", "Ge", "Rh", "Ge", "Ge", "Ge", "Ge", "Rh", "Rh", "Ge", "Ge", "Rh", "Rh", "Ge", "Rh", "Ge", "Rh", "Ge", "Rh", "Rh", "Rh", "Rh", "Rh", "Ge", "Rh", "Mo", "Rh", "Mo", "Mo", "Rh", "Rh", "Mo", "Rh", "Rh", "Rh", "Rh", "Rh", "Rh", "Rh", "Rh", "Rh", "Rh", "Mo", "Mo", "Mo", "Mo", "Rh", "Rh", "Rh", "Rh", "Rh", "Rh", "Rh", "Rh", "Rh", "Rh"], "cartesian_positions_angstrom": [[-9.134, -2.322, -16.225], [-6.629, -1.479, -16.106], [-4.08, -0.603, -16.063], [-1.543, 0.292, -16.006], [-7.639, 0.971, -15.714], [-2.66, 2.776, -15.597], [-5.136, 1.888, -15.509], [-0.124, 3.588, -15.549], [-9.652, 2.538, -14.736], [-7.196, 3.405, -14.626], [-2.105, 5.138, -14.463], [-4.695, 4.282, -14.379], [-5.776, -0.213, -14.034], [-3.236, 0.703, -13.898], [-8.357, -1.02, -13.967], [-7.904, 1.365, -13.305], [-1.054, 2.498, -13.336], [-1.001, 0.085, -13.095], [-3.376, 2.89, -12.83], [-6.581, -2.224, -12.58], [-5.625, 2.132, -12.595], [-3.717, 5.671, -12.524], [-0.081, 4.948, -12.274], [-9.339, -1.356, -11.679], [-7.358, 0.044, -11.351], [-1.91, 3.975, -11.119], [-4.949, 0.348, -11.023], [-9.341, 3.232, -10.786], [-6.857, 2.982, -10.7], [-7.923, 0.013, -8.881], [-1.974, 3.517, -8.656], [-4.064, 0.092, -8.658], [-9.981, 3.461, -8.465], [-6.05, 3.464, -8.46], [-4.002, 4.679, -7.849], [-2.005, 1.178, -7.846], [-9.935, 1.102, -7.809], [-8.01, -2.218, -7.747], [-6.061, 1.136, -7.721], [-8.027, -2.317, -5.325], [-4.013, 4.634, -5.325], [-6.02, 1.158, -5.325], [0.0, 4.634, -5.325], [-2.007, 1.158, -5.325], [-6.02, -1.158, -4.506], [-2.007, 5.793, -4.506], [-4.013, 2.317, -4.506], [-8.027, 2.317, -4.506], [0.0, 2.317, -4.506], [-6.02, -1.158, -2.048], [-2.007, 5.793, -2.048], [-4.013, 2.317, -2.048], [-8.027, 2.317, -2.048], [0.0, 2.317, -2.048], [-4.013, 0.0, -1.229], [0.0, 6.951, -1.229], [-2.007, 3.476, -1.229], [-6.02, 3.476, -1.229], [-8.027, 0.0, -1.229], [-4.013, 0.0, 1.229], [0.0, 6.951, 1.229], [-2.007, 3.476, 1.229], [-6.02, 3.476, 1.229], [-8.027, 0.0, 1.229], [-2.007, 1.158, 2.048], [-8.027, -2.317, 2.048], [0.0, 4.634, 2.048], [-4.013, 4.634, 2.048], [-6.02, 1.158, 2.048], [-2.007, 1.158, 4.506], [-8.027, -2.317, 4.506], [0.0, 4.634, 4.506], [-4.013, 4.634, 4.506], [-6.02, 1.158, 4.506], [0.0, 2.317, 5.325], [-6.02, -1.158, 5.325], [-8.027, 2.317, 5.325], [-2.007, 5.793, 5.325], [-4.013, 2.317, 5.325], [-6.17, -1.07, 7.748], [-4.04, 2.432, 7.765], [-8.039, 2.253, 7.782], [-0.068, 2.379, 7.782], [-2.32, 5.869, 7.881], [-0.047, 6.912, 8.373], [-6.085, 3.565, 8.452], [-4.354, 0.218, 8.776], [-8.097, -0.029, 8.795], [-2.02, 3.369, 8.875], [-1.186, 5.446, 10.125], [-2.514, 0.446, 10.781], [-9.87, -2.695, 10.73], [-6.109, 3.34, 10.856], [-7.124, -0.454, 11.17], [-1.642, 2.713, 11.185], [-4.9, 0.913, 11.221], [-3.863, 3.253, 12.123], [-0.091, 4.383, 12.098], [-8.091, -2.644, 12.271], [-5.491, -1.773, 12.471], [-7.272, 2.012, 12.648], [-1.088, -0.394, 12.703], [-3.57, -0.462, 12.993], [-8.24, -0.062, 13.396], [-0.147, 1.903, 13.406], [-2.682, 1.736, 13.77], [-5.488, 0.84, 13.91], [-3.868, 4.226, 14.427], [-9.106, 2.393, 14.465], [-6.431, 3.399, 14.485], [-1.546, 5.032, 14.629], [-8.545, -2.023, 15.408], [-6.012, -1.183, 15.366], [-3.476, -0.238, 15.505], [-0.993, 0.587, 15.538], [-4.529, 2.2, 15.925], [-7.106, 1.278, 15.989], [-1.959, 3.051, 16.085], [-9.497, 0.41, 16.04], [-4.066, 4.581, 17.062], [-9.076, 2.835, 17.102], [-6.599, 3.707, 17.1], [-1.556, 5.489, 17.143], [-5.129, 0.05, 17.561], [-0.074, 1.785, 17.627], [-7.643, -0.809, 17.6], [-2.602, 0.954, 17.644], [-4.64, 2.436, 18.581], [-9.679, 0.737, 18.656], [-7.178, 1.582, 18.623], [-2.144, 3.335, 18.71], [-5.679, 4.935, 19.179], [-0.663, 6.691, 19.28], [-8.211, 4.104, 19.294], [-3.192, 5.819, 19.255], [-5.247, 0.37, 20.199], [-0.234, 2.139, 20.282], [-7.77, -0.437, 20.311], [-2.708, 1.25, 20.288], [-6.264, 2.822, 20.694], [-1.28, 4.585, 20.86], [-8.809, 2.014, 20.86], [-3.784, 3.696, 20.751]]}}, {"contact_face": "(10-10)", "contact_strains_percent": [6.0, -2.8], "area_angstrom2": 97.6, "formula": "Ge112Mo24Rh91", "electron_barrier_eV": 0.7, "hole_barrier_eV": -0.05, "interface_energy_J_per_m2": 0.02, "k_mesh": [4, 4, 1], "largest_force_eV_per_angstrom": 0.078, "relaxation_settled": true, "thickest_mixed_layer_angstrom": 2.4, "contact_atoms": 115, "contact_atoms_over_3.6_angstrom_from_the_semiconductors": 64, "structure_from_the_learned_potential": {"lattice_angstrom": [[-2.007, 10.427, 0.0], [-8.027, -6.951, 0.0], [0.216, 4.263, 41.879]], "species": ["Rh", "Rh", "Rh", "Rh", "Mo", "Mo", "Mo", "Mo", "Rh", "Rh", "Rh", "Rh", "Rh", "Rh", "Rh", "Rh", "Ge", "Ge", "Ge", "Ge", "Rh", "Ge", "Ge", "Rh", "Rh", "Ge", "Ge", "Ge", "Rh", "Rh", "Ge", "Rh", "Rh", "Rh", "Rh", "Rh", "Ge", "Ge", "Ge", "Ge", "Ge", "Ge", "Ge", "Ge", "Ge", "Ge", "Ge", "Ge", "Ge", "Ge", "Ge", "Ge", "Ge", "Ge", "Ge", "Ge", "Ge", "Ge", "Ge", "Ge", "Ge", "Ge", "Ge", "Ge", "Ge", "Ge", "Ge", "Ge", "Ge", "Ge", "Ge", "Ge", "Ge", "Ge", "Ge", "Ge", "Ge", "Ge", "Ge", "Ge", "Ge", "Ge", "Ge", "Ge", "Ge", "Ge", "Ge", "Ge", "Ge", "Ge", "Ge", "Ge", "Ge", "Ge", "Ge", "Ge", "Ge", "Ge", "Ge", "Ge", "Ge", "Ge", "Ge", "Ge", "Ge", "Ge", "Ge", "Ge", "Ge", "Ge", "Ge", "Ge", "Ge", "Ge", "Ge", "Ge", "Ge", "Ge", "Ge", "Ge", "Ge", "Ge", "Ge", "Ge", "Ge", "Rh", "Ge", "Ge", "Ge", "Ge", "Rh", "Rh", "Rh", "Ge", "Ge", "Ge", "Rh", "Ge", "Ge", "Rh", "Rh", "Rh", "Rh", "Ge", "Ge", "Ge", "Ge", "Rh", "Rh", "Rh", "Rh", "Rh", "Rh", "Rh", "Rh", "Mo", "Mo", "Mo", "Rh", "Rh", "Rh", "Mo", "Rh", "Rh", "Rh", "Rh", "Rh", "Mo", "Mo", "Mo", "Mo", "Rh", "Rh", "Rh", "Rh", "Rh", "Rh", "Rh", "Rh", "Rh", "Rh", "Rh", "Rh", "Rh", "Rh", "Rh", "Rh", "Mo", "Mo", "Mo", "Mo", "Rh", "Rh", "Rh", "Rh", "Rh", "Rh", "Rh", "Rh", "Mo", "Mo", "Mo", "Mo", "Rh", "Rh", "Rh", "Rh", "Rh", "Rh", "Rh", "Rh", "Rh", "Rh", "Rh", "Rh", "Rh", "Rh", "Rh", "Rh", "Mo", "Mo", "Mo", "Mo", "Rh", "Rh", "Rh", "Rh"], "cartesian_positions_angstrom": [[-7.916, -2.117, -15.534], [-8.848, 3.144, -15.488], [-4.41, 3.971, -15.482], [-3.367, -1.184, -15.427], [-7.318, -4.669, -15.447], [-4.938, 6.637, -15.399], [-8.482, 0.474, -15.415], [-3.915, 1.396, -15.373], [-2.567, 5.732, -14.722], [-1.249, 0.567, -14.708], [-2.855, 8.325, -14.702], [-6.464, 2.205, -14.7], [-5.97, -0.357, -14.644], [-1.96, 3.141, -14.624], [-6.829, 4.886, -14.591], [-5.428, -2.962, -14.557], [-7.634, -1.671, -13.271], [-9.534, 2.765, -13.201], [-5.133, 3.609, -13.204], [-2.89, 0.008, -13.114], [-3.014, -2.43, -13.073], [-8.329, -4.609, -12.989], [-7.351, 1.094, -12.664], [-1.435, 6.85, -12.608], [-4.942, 1.134, -12.573], [-2.699, 4.598, -12.529], [-5.115, -1.342, -12.332], [-6.422, 6.17, -12.302], [-8.272, 4.611, -12.194], [-6.678, -2.983, -11.405], [-3.199, 8.274, -11.402], [-1.049, 0.298, -11.373], [-4.182, 6.157, -11.254], [-1.496, 3.16, -10.946], [-4.361, 3.459, -10.924], [-8.839, 2.037, -10.897], [-6.743, 3.251, -10.85], [-3.268, 1.265, -10.752], [-8.56, -1.495, -10.753], [-7.499, -5.033, -10.315], [-4.088, 6.829, -8.896], [-8.097, 0.136, -8.824], [-6.057, -3.249, -8.841], [-1.99, 10.323, -8.756], [-3.932, 0.073, -8.638], [-1.938, 3.446, -8.559], [-5.959, 3.46, -8.5], [-3.962, -2.308, -7.897], [-8.019, 4.742, -7.847], [-2.12, 8.006, -7.844], [-3.953, 4.628, -7.799], [-6.014, 1.118, -7.804], [-8.02, -2.201, -7.739], [-1.924, 1.124, -7.715], [-8.027, -2.317, -5.325], [-2.007, 8.11, -5.325], [-6.02, 1.158, -5.325], [-8.027, 4.634, -5.325], [-2.007, 1.158, -5.325], [-4.013, 4.634, -5.325], [-4.013, -2.317, -5.325], [-6.02, -1.158, -4.506], [-8.027, 2.317, -4.506], [-4.013, 2.317, -4.506], [-6.02, 5.793, -4.506], [-8.027, -4.634, -4.506], [-2.007, 5.793, -4.506], [-2.007, -1.158, -4.506], [-6.02, -1.158, -2.048], [-8.027, 2.317, -2.048], [-4.013, 2.317, -2.048], [-6.02, 5.793, -2.048], [-8.027, -4.634, -2.048], [-2.007, 5.793, -2.048], [-2.007, -1.158, -2.048], [-4.013, 0.0, -1.229], [-6.02, 3.476, -1.229], [-2.007, 3.476, -1.229], [-4.013, 6.951, -1.229], [-6.02, -3.476, -1.229], [-8.027, 0.0, -1.229], [-2.007, 10.427, -1.229], [-4.013, 0.0, 1.229], [-6.02, 3.476, 1.229], [-2.007, 3.476, 1.229], [-4.013, 6.951, 1.229], [-6.02, -3.476, 1.229], [-8.027, 0.0, 1.229], [0.0, 0.0, 1.229], [-2.007, 1.158, 2.048], [-4.013, 4.634, 2.048], [-8.027, -2.317, 2.048], [-2.007, 8.11, 2.048], [-4.013, -2.317, 2.048], [-6.02, 1.158, 2.048], [-8.027, 4.634, 2.048], [-2.007, 1.158, 4.506], [-4.013, 4.634, 4.506], [-8.027, -2.317, 4.506], [-2.007, 8.11, 4.506], [-4.013, -2.317, 4.506], [-6.02, 1.158, 4.506], [-8.027, 4.634, 4.506], [-8.027, -4.634, 5.325], [-2.007, 5.793, 5.325], [-6.02, -1.158, 5.325], [-8.027, 2.317, 5.325], [-2.007, -1.158, 5.325], [-4.013, 2.317, 5.325], [-6.02, 5.793, 5.325], [-8.062, 2.387, 7.742], [-4.003, 2.364, 7.765], [-2.037, 5.736, 7.771], [-1.961, -1.202, 7.808], [-6.042, -1.144, 7.818], [-8.006, -4.691, 7.812], [-6.038, 5.861, 7.86], [-8.097, 0.062, 8.498], [-3.99, 0.015, 8.5], [-6.042, 3.498, 8.649], [-1.96, 3.409, 8.677], [-2.002, 10.391, 8.802], [-3.979, 6.916, 8.772], [-6.072, -3.428, 8.732], [-9.329, 0.631, 10.533], [-6.112, 5.4, 10.991], [-4.106, 0.489, 10.894], [-6.547, -5.327, 11.076], [-5.836, 2.445, 10.931], [-2.057, 2.943, 11.149], [-9.802, 2.962, 11.237], [-3.583, 6.97, 11.207], [-6.131, -2.97, 11.094], [-3.814, -2.552, 11.302], [-3.906, 4.553, 11.786], [-7.252, -1.113, 12.354], [-2.231, 0.838, 12.429], [-7.788, 2.339, 12.539], [-3.412, 8.838, 12.796], [-4.79, -0.941, 12.854], [-8.266, -3.607, 12.753], [-9.316, 0.436, 12.918], [-5.681, 3.563, 13.176], [-1.796, 5.05, 13.298], [-6.364, 6.063, 13.341], [-7.881, -5.976, 13.324], [-4.526, 1.412, 13.431], [-3.996, 6.973, 14.554], [-6.411, -4.348, 14.744], [-6.858, -1.758, 14.692], [-7.99, 3.454, 14.778], [-2.511, -0.822, 14.759], [-7.423, 0.882, 14.765], [-3.522, 4.322, 14.805], [-2.714, 1.81, 14.941], [-4.418, -2.559, 15.455], [-1.907, 8.668, 15.502], [-0.86, 3.506, 15.516], [-1.432, 6.093, 15.504], [-4.97, 0.022, 15.518], [-5.934, 5.181, 15.564], [-5.452, 2.615, 15.641], [-0.378, 0.831, 15.638], [-6.684, -3.04, 17.084], [-7.702, 2.171, 17.09], [-3.188, 3.08, 17.154], [-4.176, 8.248, 17.027], [-7.193, -0.444, 17.01], [-8.199, 4.788, 17.082], [-3.685, 5.674, 17.018], [-2.677, 0.448, 17.097], [-1.686, 7.412, 17.828], [-0.675, 2.201, 17.88], [-6.183, 6.533, 17.845], [-5.186, 1.294, 17.902], [-1.157, 4.796, 17.84], [-2.183, 9.979, 17.906], [-5.682, 3.906, 17.907], [-4.676, -1.32, 17.841], [-7.455, 0.872, 19.416], [-6.435, -4.333, 19.422], [-3.933, 6.963, 19.408], [-2.923, 1.754, 19.445], [-6.936, -1.739, 19.412], [-7.942, 3.47, 19.431], [-3.422, 4.36, 19.44], [-2.43, -0.882, 19.426], [-1.423, 6.09, 20.216], [-0.419, 0.875, 20.217], [-5.934, 5.227, 20.226], [-4.936, 0.003, 20.223], [-1.929, 8.684, 20.204], [-0.917, 3.492, 20.204], [-4.43, -2.6, 20.198], [-5.437, 2.609, 20.221], [-7.187, -0.434, 21.756], [-8.192, 4.786, 21.769], [-3.683, 5.66, 21.774], [-2.677, 0.444, 21.776], [-7.69, 2.175, 21.75], [-6.693, -3.033, 21.754], [-4.182, 8.262, 21.767], [-3.182, 3.054, 21.768], [-2.171, 10.002, 22.541], [-1.18, 4.794, 22.554], [-4.682, -1.288, 22.555], [-5.685, 3.915, 22.564], [-1.67, 7.382, 22.549], [-0.669, 2.179, 22.544], [-6.191, 6.516, 22.554], [-5.176, 1.302, 22.563], [-7.947, 3.493, 24.112], [-6.947, -1.722, 24.101], [-2.419, -0.86, 24.091], [-3.436, 4.365, 24.141], [-7.429, 0.846, 24.087], [-6.432, -4.358, 24.118], [-3.931, 6.932, 24.113], [-2.924, 1.732, 24.141], [-1.932, 8.685, 24.922], [-0.912, 3.484, 24.905], [-4.429, -2.592, 24.903], [-5.414, 2.605, 24.962], [-0.423, 0.878, 24.844], [-1.423, 6.101, 24.889], [-4.921, -0.002, 24.921], [-5.937, 5.204, 24.875]]}, "structure_relaxed_in_r2scan": {"lattice_angstrom": [[-2.007, 10.427, 0.0], [-8.027, -6.951, 0.0], [0.191, 4.303, 41.891]], "species": ["Rh", "Rh", "Rh", "Rh", "Mo", "Mo", "Mo", "Mo", "Rh", "Rh", "Rh", "Rh", "Rh", "Rh", "Rh", "Rh", "Ge", "Ge", "Ge", "Ge", "Rh", "Ge", "Ge", "Rh", "Rh", "Ge", "Ge", "Ge", "Rh", "Rh", "Ge", "Rh", "Rh", "Rh", "Rh", "Rh", "Ge", "Ge", "Ge", "Ge", "Ge", "Ge", "Ge", "Ge", "Ge", "Ge", "Ge", "Ge", "Ge", "Ge", "Ge", "Ge", "Ge", "Ge", "Ge", "Ge", "Ge", "Ge", "Ge", "Ge", "Ge", "Ge", "Ge", "Ge", "Ge", "Ge", "Ge", "Ge", "Ge", "Ge", "Ge", "Ge", "Ge", "Ge", "Ge", "Ge", "Ge", "Ge", "Ge", "Ge", "Ge", "Ge", "Ge", "Ge", "Ge", "Ge", "Ge", "Ge", "Ge", "Ge", "Ge", "Ge", "Ge", "Ge", "Ge", "Ge", "Ge", "Ge", "Ge", "Ge", "Ge", "Ge", "Ge", "Ge", "Ge", "Ge", "Ge", "Ge", "Ge", "Ge", "Ge", "Ge", "Ge", "Ge", "Ge", "Ge", "Ge", "Ge", "Ge", "Ge", "Ge", "Ge", "Ge", "Ge", "Ge", "Rh", "Ge", "Ge", "Ge", "Ge", "Rh", "Rh", "Rh", "Ge", "Ge", "Ge", "Rh", "Ge", "Ge", "Rh", "Rh", "Rh", "Rh", "Ge", "Ge", "Ge", "Ge", "Rh", "Rh", "Rh", "Rh", "Rh", "Rh", "Rh", "Rh", "Mo", "Mo", "Mo", "Rh", "Rh", "Rh", "Mo", "Rh", "Rh", "Rh", "Rh", "Rh", "Mo", "Mo", "Mo", "Mo", "Rh", "Rh", "Rh", "Rh", "Rh", "Rh", "Rh", "Rh", "Rh", "Rh", "Rh", "Rh", "Rh", "Rh", "Rh", "Rh", "Mo", "Mo", "Mo", "Mo", "Rh", "Rh", "Rh", "Rh", "Rh", "Rh", "Rh", "Rh", "Mo", "Mo", "Mo", "Mo", "Rh", "Rh", "Rh", "Rh", "Rh", "Rh", "Rh", "Rh", "Rh", "Rh", "Rh", "Rh", "Rh", "Rh", "Rh", "Rh", "Mo", "Mo", "Mo", "Mo", "Rh", "Rh", "Rh", "Rh"], "cartesian_positions_angstrom": [[-7.871, -2.177, -15.563], [-8.838, 3.11, -15.554], [-4.376, 3.931, -15.552], [-3.355, -1.207, -15.46], [-7.322, -4.731, -15.435], [-4.933, 6.589, -15.426], [-8.49, 0.431, -15.4], [-3.916, 1.338, -15.397], [-2.565, 5.702, -14.72], [-1.272, 0.545, -14.737], [-2.876, 8.281, -14.693], [-6.49, 2.136, -14.746], [-5.97, -0.401, -14.681], [-1.969, 3.095, -14.645], [-6.819, 4.83, -14.616], [-5.398, -3.004, -14.6], [-7.677, -1.579, -13.3], [-9.53, 2.901, -13.265], [-5.097, 3.498, -13.307], [-2.897, -0.011, -13.132], [-3.074, -2.47, -13.127], [-8.299, -4.413, -12.999], [-7.372, 1.185, -12.636], [-1.442, 6.932, -12.663], [-4.974, 1.07, -12.627], [-2.732, 4.586, -12.563], [-5.142, -1.409, -12.355], [-6.2, 5.986, -12.313], [-8.268, 4.762, -12.207], [-6.825, -2.886, -11.405], [-3.248, 8.434, -11.525], [-1.031, 0.463, -11.468], [-4.008, 6.241, -11.24], [-1.54, 3.24, -10.913], [-4.438, 3.493, -11.047], [-8.907, 2.172, -10.999], [-6.8, 3.381, -10.808], [-3.303, 1.316, -10.801], [-8.628, -1.35, -10.754], [-7.504, -4.951, -10.289], [-4.064, 6.829, -8.862], [-8.074, -0.026, -8.659], [-6.034, -3.251, -8.837], [-1.977, 10.337, -8.78], [-3.926, 0.099, -8.665], [-1.939, 3.448, -8.526], [-5.981, 3.482, -8.497], [-3.94, -2.291, -7.904], [-8.02, 4.767, -7.824], [-2.086, 8.005, -7.853], [-3.944, 4.634, -7.769], [-6.008, 1.12, -7.814], [-7.998, -2.293, -7.699], [-1.921, 1.12, -7.722], [-8.027, -2.317, -5.325], [-2.007, 8.11, -5.325], [-6.02, 1.158, -5.325], [-8.027, 4.634, -5.325], [-2.007, 1.158, -5.325], [-4.013, 4.634, -5.325], [-4.013, -2.317, -5.325], [-6.02, -1.158, -4.506], [-8.027, 2.317, -4.506], [-4.013, 2.317, -4.506], [-6.02, 5.793, -4.506], [-8.027, -4.634, -4.506], [-2.007, 5.793, -4.506], [-2.007, -1.158, -4.506], [-6.02, -1.158, -2.048], [-8.027, 2.317, -2.048], [-4.013, 2.317, -2.048], [-6.02, 5.793, -2.048], [-8.027, -4.634, -2.048], [-2.007, 5.793, -2.048], [-2.007, -1.158, -2.048], [-4.013, 0.0, -1.229], [-6.02, 3.476, -1.229], [-2.007, 3.476, -1.229], [-4.013, 6.951, -1.229], [-6.02, -3.476, -1.229], [-8.027, 0.0, -1.229], [-2.007, 10.427, -1.229], [-4.013, 0.0, 1.229], [-6.02, 3.476, 1.229], [-2.007, 3.476, 1.229], [-4.013, 6.951, 1.229], [-6.02, -3.476, 1.229], [-8.027, 0.0, 1.229], [0.0, 0.0, 1.229], [-2.007, 1.158, 2.048], [-4.013, 4.634, 2.048], [-8.027, -2.317, 2.048], [-2.007, 8.11, 2.048], [-4.013, -2.317, 2.048], [-6.02, 1.158, 2.048], [-8.027, 4.634, 2.048], [-2.007, 1.158, 4.506], [-4.013, 4.634, 4.506], [-8.027, -2.317, 4.506], [-2.007, 8.11, 4.506], [-4.013, -2.317, 4.506], [-6.02, 1.158, 4.506], [-8.027, 4.634, 4.506], [-8.027, -4.634, 5.325], [-2.007, 5.793, 5.325], [-6.02, -1.158, 5.325], [-8.027, 2.317, 5.325], [-2.007, -1.158, 5.325], [-4.013, 2.317, 5.325], [-6.02, 5.793, 5.325], [-8.052, 2.387, 7.747], [-3.989, 2.348, 7.762], [-2.018, 5.729, 7.781], [-1.935, -1.203, 7.817], [-6.035, -1.133, 7.816], [-7.988, -4.688, 7.809], [-6.016, 5.864, 7.861], [-8.077, 0.061, 8.506], [-3.973, -0.007, 8.497], [-6.02, 3.488, 8.63], [-1.948, 3.402, 8.651], [-1.974, 10.406, 8.797], [-3.954, 6.909, 8.767], [-6.048, -3.419, 8.703], [-9.297, 0.645, 10.565], [-6.125, 5.406, 11.036], [-4.142, 0.51, 10.88], [-6.57, -5.278, 11.099], [-5.872, 2.436, 10.896], [-2.075, 2.929, 11.102], [-9.795, 2.986, 11.247], [-3.579, 6.946, 11.216], [-6.104, -2.94, 11.08], [-3.792, -2.524, 11.19], [-3.898, 4.55, 11.795], [-7.266, -1.106, 12.365], [-2.272, 0.832, 12.417], [-7.782, 2.338, 12.495], [-3.486, 8.861, 12.724], [-4.792, -0.997, 12.87], [-8.256, -3.623, 12.644], [-9.397, 0.471, 12.964], [-5.648, 3.534, 13.169], [-1.709, 5.052, 13.315], [-6.318, 6.085, 13.346], [-7.924, -5.954, 13.32], [-4.573, 1.364, 13.419], [-4.038, 6.96, 14.53], [-6.399, -4.341, 14.728], [-6.887, -1.776, 14.688], [-8.031, 3.451, 14.729], [-2.518, -0.845, 14.731], [-7.38, 0.885, 14.711], [-3.493, 4.324, 14.744], [-2.749, 1.804, 14.911], [-4.431, -2.545, 15.443], [-1.883, 8.662, 15.486], [-0.856, 3.485, 15.497], [-1.486, 6.114, 15.532], [-4.972, 0.019, 15.528], [-5.922, 5.157, 15.569], [-5.428, 2.625, 15.634], [-0.373, 0.845, 15.641], [-6.711, -3.051, 17.079], [-7.705, 2.162, 17.083], [-3.199, 3.084, 17.131], [-4.177, 8.245, 17.02], [-7.199, -0.455, 16.954], [-8.187, 4.784, 17.031], [-3.699, 5.671, 16.975], [-2.672, 0.443, 17.055], [-1.674, 7.411, 17.825], [-0.689, 2.199, 17.872], [-6.197, 6.537, 17.828], [-5.184, 1.295, 17.892], [-1.163, 4.786, 17.824], [-2.192, 9.976, 17.894], [-5.709, 3.906, 17.881], [-4.691, -1.321, 17.816], [-7.442, 0.87, 19.404], [-6.424, -4.336, 19.415], [-3.937, 6.956, 19.393], [-2.922, 1.753, 19.429], [-6.95, -1.739, 19.398], [-7.958, 3.471, 19.417], [-3.429, 4.366, 19.422], [-2.434, -0.869, 19.409], [-1.429, 6.091, 20.211], [-0.423, 0.871, 20.208], [-5.943, 5.221, 20.218], [-4.938, 0.003, 20.215], [-1.934, 8.684, 20.194], [-0.92, 3.491, 20.189], [-4.433, -2.595, 20.172], [-5.444, 2.612, 20.206], [-7.197, -0.434, 21.735], [-8.196, 4.777, 21.762], [-3.688, 5.66, 21.75], [-2.679, 0.448, 21.76], [-7.692, 2.168, 21.73], [-6.689, -3.032, 21.73], [-4.186, 8.263, 21.739], [-3.179, 3.059, 21.74], [-2.172, 9.997, 22.538], [-1.189, 4.792, 22.54], [-4.679, -1.295, 22.538], [-5.684, 3.914, 22.543], [-1.681, 7.388, 22.534], [-0.679, 2.183, 22.531], [-6.2, 6.518, 22.53], [-5.17, 1.306, 22.547], [-7.935, 3.495, 24.105], [-6.964, -1.728, 24.071], [-2.42, -0.85, 24.075], [-3.427, 4.362, 24.111], [-7.429, 0.852, 24.063], [-6.432, -4.363, 24.094], [-3.931, 6.94, 24.075], [-2.93, 1.732, 24.138], [-1.94, 8.689, 24.933], [-0.916, 3.48, 24.914], [-4.438, -2.591, 24.904], [-5.424, 2.596, 24.951], [-0.413, 0.89, 24.843], [-1.437, 6.113, 24.876], [-4.94, -0.003, 24.89], [-5.905, 5.206, 24.856]]}}, {"contact_face": "(10-11)", "contact_strains_percent": [3.8, -4.1], "area_angstrom2": 69.7, "formula": "Ge79Mo12Rh49", "electron_barrier_eV": 0.54, "hole_barrier_eV": 0.12, "interface_energy_J_per_m2": 0.14, "depth_of_the_deepest_atom_whose_bonding_differs_from_the_bulks_angstrom": 4.2, "k_mesh": [4, 4, 1], "largest_force_eV_per_angstrom": 0.044, "relaxation_settled": true, "thickest_mixed_layer_angstrom": 3.7, "contact_atoms": 61, "contact_atoms_over_3.6_angstrom_from_the_semiconductors": 27, "structure_from_the_learned_potential": {"lattice_angstrom": [[0.0, 6.951, 0.0], [-10.033, -3.476, 0.0], [1.919, -2.501, 36.962]], "species": ["Rh", "Mo", "Mo", "Rh", "Rh", "Mo", "Mo", "Rh", "Rh", "Rh", "Rh", "Rh", "Ge", "Rh", "Rh", "Rh", "Ge", "Ge", "Ge", "Ge", "Ge", "Rh", "Rh", "Rh", "Ge", "Ge", "Ge", "Ge", "Ge", "Rh", "Ge", "Ge", "Ge", "Ge", "Ge", "Ge", "Ge", "Ge", "Ge", "Ge", "Ge", "Ge", "Ge", "Ge", "Ge", "Ge", "Ge", "Ge", "Ge", "Ge", "Ge", "Ge", "Ge", "Ge", "Ge", "Ge", "Ge", "Ge", "Ge", "Ge", "Ge", "Ge", "Ge", "Ge", "Ge", "Ge", "Ge", "Ge", "Ge", "Ge", "Ge", "Ge", "Ge", "Ge", "Ge", "Ge", "Ge", "Ge", "Ge", "Ge", "Ge", "Ge", "Ge", "Ge", "Ge", "Ge", "Ge", "Ge", "Ge", "Ge", "Rh", "Rh", "Rh", "Ge", "Ge", "Ge", "Ge", "Ge", "Ge", "Ge", "Rh", "Rh", "Rh", "Rh", "Ge", "Rh", "Rh", "Rh", "Rh", "Rh", "Mo", "Mo", "Mo", "Rh", "Rh", "Mo", "Rh", "Rh", "Rh", "Rh", "Rh", "Rh", "Rh", "Rh", "Rh", "Rh", "Mo", "Mo", "Mo", "Mo", "Rh", "Rh", "Rh", "Rh", "Rh", "Rh", "Rh", "Rh", "Rh", "Rh"], "cartesian_positions_angstrom": [[-2.728, 5.464, -16.186], [-0.203, 6.577, -16.205], [-5.223, 4.652, -16.088], [-7.775, 3.737, -16.054], [-4.149, 2.209, -15.695], [-1.645, 3.027, -15.679], [-6.643, 1.274, -15.579], [-9.25, 0.693, -15.523], [-4.537, -0.348, -14.595], [-2.145, 0.646, -14.626], [-9.638, -1.803, -14.56], [-7.025, -1.208, -14.41], [-1.338, 5.246, -14.117], [-6.17, 3.153, -13.956], [-3.39, 4.085, -13.527], [-9.166, 2.669, -13.407], [-3.995, 1.795, -13.344], [-8.288, 0.434, -13.206], [-0.959, 1.137, -12.672], [-5.221, -1.586, -12.53], [-7.818, -2.506, -12.423], [-5.902, 0.689, -12.411], [-0.601, 3.751, -12.279], [-5.275, 3.271, -11.267], [-2.765, 3.535, -11.084], [-10.094, 2.436, -11.056], [-7.419, 2.036, -11.027], [-9.058, -0.959, -10.783], [-3.983, 1.021, -10.757], [-1.304, 1.512, -10.377], [-5.938, 3.478, -8.871], [0.002, 0.028, -8.641], [-8.069, -0.022, -8.652], [-2.018, 3.494, -8.63], [-4.113, -0.003, -8.516], [-7.943, -2.354, -7.822], [-2.087, 1.154, -7.788], [-6.078, 1.229, -7.792], [-0.022, 4.636, -7.791], [-4.049, 4.598, -7.784], [-8.027, -2.317, -5.325], [-4.013, 4.634, -5.325], [-6.02, 1.158, -5.325], [0.0, 4.634, -5.325], [-2.007, 1.158, -5.325], [-6.02, -1.158, -4.506], [-2.007, 5.793, -4.506], [-4.013, 2.317, -4.506], [-8.027, 2.317, -4.506], [0.0, 2.317, -4.506], [-6.02, -1.158, -2.048], [-2.007, 5.793, -2.048], [-4.013, 2.317, -2.048], [-8.027, 2.317, -2.048], [0.0, 2.317, -2.048], [-4.013, 0.0, -1.229], [0.0, 6.951, -1.229], [-2.007, 3.476, -1.229], [-6.02, 3.476, -1.229], [-8.027, 0.0, -1.229], [-4.013, 0.0, 1.229], [0.0, 6.951, 1.229], [-2.007, 3.476, 1.229], [-6.02, 3.476, 1.229], [-8.027, 0.0, 1.229], [-2.007, 1.158, 2.048], [-8.027, -2.317, 2.048], [0.0, 4.634, 2.048], [-4.013, 4.634, 2.048], [-6.02, 1.158, 2.048], [-2.007, 1.158, 4.506], [-8.027, -2.317, 4.506], [0.0, 4.634, 4.506], [-4.013, 4.634, 4.506], [-6.02, 1.158, 4.506], [0.0, 2.317, 5.325], [-6.02, -1.158, 5.325], [-8.027, 2.317, 5.325], [-2.007, 5.793, 5.325], [-4.013, 2.317, 5.325], [-3.94, 2.248, 7.746], [-6.035, -1.153, 7.779], [-8.039, 2.265, 7.796], [-9.995, -1.23, 7.862], [-1.967, 5.768, 7.776], [-3.996, -0.058, 8.543], [-1.958, 3.477, 8.641], [-6.148, 3.537, 8.702], [-7.999, -0.023, 8.709], [-10.006, 3.376, 8.737], [-4.299, 2.636, 10.146], [-1.773, 4.461, 10.856], [-3.525, 0.04, 10.88], [-6.876, 3.869, 11.124], [-9.894, 2.778, 11.213], [-4.191, 4.74, 11.292], [-7.89, 0.002, 11.254], [-5.619, 1.241, 11.715], [-0.29, 2.874, 11.792], [-2.776, 2.206, 11.951], [-6.069, -1.098, 12.56], [-8.652, -2.128, 12.569], [-7.816, 2.159, 12.594], [-1.253, 0.524, 12.777], [-3.633, -0.384, 13.232], [-5.274, 3.219, 13.175], [-0.241, 4.872, 13.331], [-2.78, 4.188, 13.457], [-8.116, -0.058, 14.302], [-3.178, 1.724, 14.432], [-0.625, 2.498, 14.466], [-5.724, 0.86, 14.513], [-7.071, 4.387, 14.774], [-9.553, 3.554, 14.825], [-4.681, 5.311, 15.022], [-1.908, 6.065, 15.07], [-7.547, 2.031, 15.882], [-5.048, 2.886, 15.985], [-10.008, 1.154, 15.993], [-2.554, 3.748, 16.054], [-6.572, -0.461, 16.537], [-1.535, 1.277, 16.55], [-4.048, 0.416, 16.589], [-9.032, -1.316, 16.511], [-6.971, 4.081, 17.536], [-1.958, 5.82, 17.621], [-4.494, 4.976, 17.66], [-9.488, 3.276, 17.568], [-5.935, 1.608, 18.147], [-0.895, 3.33, 18.13], [-3.444, 2.483, 18.212], [-8.435, 0.793, 18.142], [-6.388, -0.8, 19.215], [-1.35, 0.948, 19.159], [-3.898, 0.071, 19.241], [-8.888, -1.618, 19.202], [-5.359, 3.658, 19.789], [-0.336, 5.438, 19.7], [-2.855, 4.564, 19.763], [-7.853, 2.913, 19.731]]}, "structure_relaxed_in_r2scan": {"lattice_angstrom": [[0.0, 6.951, 0.0], [-10.033, -3.476, 0.0], [1.852, -2.481, 36.921]], "species": ["Rh", "Mo", "Mo", "Rh", "Rh", "Mo", "Mo", "Rh", "Rh", "Rh", "Rh", "Rh", "Ge", "Rh", "Rh", "Rh", "Ge", "Ge", "Ge", "Ge", "Ge", "Rh", "Rh", "Rh", "Ge", "Ge", "Ge", "Ge", "Ge", "Rh", "Ge", "Ge", "Ge", "Ge", "Ge", "Ge", "Ge", "Ge", "Ge", "Ge", "Ge", "Ge", "Ge", "Ge", "Ge", "Ge", "Ge", "Ge", "Ge", "Ge", "Ge", "Ge", "Ge", "Ge", "Ge", "Ge", "Ge", "Ge", "Ge", "Ge", "Ge", "Ge", "Ge", "Ge", "Ge", "Ge", "Ge", "Ge", "Ge", "Ge", "Ge", "Ge", "Ge", "Ge", "Ge", "Ge", "Ge", "Ge", "Ge", "Ge", "Ge", "Ge", "Ge", "Ge", "Ge", "Ge", "Ge", "Ge", "Ge", "Ge", "Rh", "Rh", "Rh", "Ge", "Ge", "Ge", "Ge", "Ge", "Ge", "Ge", "Rh", "Rh", "Rh", "Rh", "Ge", "Rh", "Rh", "Rh", "Rh", "Rh", "Mo", "Mo", "Mo", "Rh", "Rh", "Mo", "Rh", "Rh", "Rh", "Rh", "Rh", "Rh", "Rh", "Rh", "Rh", "Rh", "Mo", "Mo", "Mo", "Mo", "Rh", "Rh", "Rh", "Rh", "Rh", "Rh", "Rh", "Rh", "Rh", "Rh"], "cartesian_positions_angstrom": [[-2.701, 5.492, -16.219], [-0.186, 6.616, -16.176], [-5.182, 4.66, -16.055], [-7.776, 3.78, -16.073], [-4.098, 2.265, -15.678], [-1.604, 3.06, -15.634], [-6.578, 1.257, -15.544], [-9.254, 0.78, -15.544], [-4.503, -0.346, -14.591], [-2.096, 0.668, -14.619], [-9.6, -1.741, -14.538], [-6.957, -1.256, -14.356], [-1.342, 5.275, -14.081], [-6.156, 3.131, -13.972], [-3.305, 4.077, -13.368], [-9.168, 2.695, -13.378], [-3.954, 1.794, -13.324], [-8.254, 0.453, -13.283], [-0.876, 1.063, -12.651], [-5.156, -1.58, -12.491], [-7.703, -2.54, -12.35], [-5.881, 0.688, -12.42], [-0.497, 3.721, -12.252], [-5.313, 3.258, -11.253], [-2.743, 3.497, -11.022], [-9.963, 2.322, -11.003], [-7.398, 1.992, -11.004], [-9.021, -1.028, -10.753], [-3.963, 1.043, -10.761], [-1.268, 1.531, -10.399], [-5.975, 3.473, -8.86], [-0.008, 0.039, -8.66], [-8.1, -0.04, -8.623], [-2.07, 3.539, -8.593], [-4.141, 0.012, -8.52], [-7.963, -2.369, -7.811], [-2.102, 1.159, -7.8], [-6.112, 1.219, -7.785], [-0.045, 4.644, -7.793], [-4.107, 4.611, -7.772], [-8.027, -2.317, -5.325], [-4.013, 4.634, -5.325], [-6.02, 1.158, -5.325], [0.0, 4.634, -5.325], [-2.007, 1.158, -5.325], [-6.02, -1.158, -4.506], [-2.007, 5.793, -4.506], [-4.013, 2.317, -4.506], [-8.027, 2.317, -4.506], [0.0, 2.317, -4.506], [-6.02, -1.158, -2.048], [-2.007, 5.793, -2.048], [-4.013, 2.317, -2.048], [-8.027, 2.317, -2.048], [0.0, 2.317, -2.048], [-4.013, 0.0, -1.229], [0.0, 6.951, -1.229], [-2.007, 3.476, -1.229], [-6.02, 3.476, -1.229], [-8.027, 0.0, -1.229], [-4.013, 0.0, 1.229], [0.0, 6.951, 1.229], [-2.007, 3.476, 1.229], [-6.02, 3.476, 1.229], [-8.027, 0.0, 1.229], [-2.007, 1.158, 2.048], [-8.027, -2.317, 2.048], [0.0, 4.634, 2.048], [-4.013, 4.634, 2.048], [-6.02, 1.158, 2.048], [-2.007, 1.158, 4.506], [-8.027, -2.317, 4.506], [0.0, 4.634, 4.506], [-4.013, 4.634, 4.506], [-6.02, 1.158, 4.506], [0.0, 2.317, 5.325], [-6.02, -1.158, 5.325], [-8.027, 2.317, 5.325], [-2.007, 5.793, 5.325], [-4.013, 2.317, 5.325], [-3.842, 2.194, 7.7], [-5.997, -1.207, 7.794], [-7.987, 2.256, 7.804], [-9.949, -1.246, 7.871], [-1.942, 5.724, 7.786], [-3.972, -0.096, 8.558], [-1.912, 3.42, 8.636], [-6.112, 3.503, 8.819], [-7.951, -0.034, 8.683], [-9.978, 3.342, 8.713], [-4.164, 2.556, 10.06], [-1.754, 4.547, 10.79], [-3.317, -0.012, 10.864], [-6.932, 3.908, 11.185], [-9.886, 2.863, 11.213], [-4.21, 4.697, 11.256], [-7.82, 0.027, 11.2], [-5.556, 1.277, 11.646], [-0.2, 3.037, 11.748], [-2.668, 2.223, 11.924], [-6.117, -1.106, 12.567], [-8.767, -2.149, 12.594], [-7.813, 2.142, 12.602], [-1.32, 0.445, 12.852], [-3.755, -0.381, 13.191], [-5.314, 3.229, 13.221], [-0.242, 4.934, 13.321], [-2.813, 4.191, 13.394], [-8.134, -0.081, 14.302], [-3.214, 1.69, 14.407], [-0.666, 2.52, 14.396], [-5.777, 0.893, 14.447], [-7.102, 4.361, 14.762], [-9.588, 3.568, 14.862], [-4.691, 5.3, 15.052], [-1.977, 6.054, 15.029], [-7.575, 2.016, 15.9], [-5.089, 2.873, 15.97], [-10.068, 1.168, 15.983], [-2.599, 3.745, 16.022], [-6.593, -0.444, 16.519], [-1.571, 1.307, 16.502], [-4.092, 0.443, 16.585], [-9.091, -1.267, 16.484], [-7.025, 4.116, 17.481], [-2.02, 5.859, 17.58], [-4.54, 4.983, 17.662], [-9.524, 3.295, 17.549], [-5.969, 1.628, 18.132], [-0.933, 3.367, 18.103], [-3.48, 2.496, 18.223], [-8.474, 0.818, 18.145], [-6.416, -0.773, 19.175], [-1.379, 0.988, 19.116], [-3.933, 0.097, 19.231], [-8.928, -1.601, 19.159], [-5.396, 3.72, 19.815], [-0.373, 5.499, 19.661], [-2.886, 4.602, 19.728], [-7.889, 2.961, 19.699]]}}], "notes_on_the_results": {"notes": ["at hole barriers under 0.02 eV the Fermi level is inside r²SCAN's own valence band, whose holes may hold the barrier up", "in all of its cells the two crystals have mixed, so the interface isn't abrupt: the barrier there is that of the mixed layer found, and not of the contact's own crystal and face, and the interface energy includes the heat of that reaction, as far as this thin cell and short search let it go", "the search could add or remove atoms at the chemical potentials given, as if from a reservoir, and the interface energy includes what that gained; had the two crystals been their only source, with pure elements left over, the same cells would give 0.30 J/m², or less if those elements reacted in turn"]}, "run_times": ["structure search with the learned potential PET-MAD, 6 runs (140 to 227 atoms): 916 to 1,498 s each on 16 vCPUs (AMD EPYC).", "r²SCAN relaxation in our DFT code, 2 runs (220 to 227 atoms): 362 to 743 s each on 60 vCPUs (AMD EPYC).", "r²SCAN single point in our DFT code (220 atoms): 542 s on 60 vCPUs (AMD EPYC).", "r²SCAN relaxation in our DFT code, 2 runs (140 to 143 atoms): 205 to 229 s each on 16 vCPUs (AMD EPYC, Intel Xeon).", "r²SCAN single point in our DFT code, 2 runs (143 to 227 atoms): 263 to 461 s each on 60 vCPUs (AMD EPYC).", "r²SCAN single point in our DFT code (140 atoms): 631 s on 16 vCPUs (AMD EPYC)."]}